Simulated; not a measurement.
{"formula": "IrSbP", "space_group": "P2_1/c", "property": "Seebeck coefficient against doping and temperature", "of": {"carriers": "electrons"}, "method": {"name": "Boltzmann equation at a constant relaxation time, on r²SCAN's bands with spin–orbit coupling", "program": "The DFT code and BoltzTraP2 26.3.1", "known_error": "In our only tests with gaps over 1 eV in r²SCAN, on three oxides and TiCoSb, whose gaps reach 2.2 eV, it fell short of all 14 measured coefficients, typically by a third."}, "notes": ["BoltzTraP2 interpolated the bands from 556 k-points that symmetry leaves distinct, and misses further points near the edges by about 1 meV.", "Each mass is that of one parabolic band with as many electrons and the same conductivity or Seebeck coefficient. Those are of the electrons alone, and count the undoped crystal's own among them.", "The values without an axis are for grains of all orientations side by side. In so low a symmetry the axes are the conductivity's principal ones, which are found anew at each doping and temperature.", "While one sign of carrier conducts, the coefficient depends on how the relaxation time changes with energy, and not on its length. The second set of values has scattering in proportion to the density of states, which in doped crystals missed measurements by more, nearly always falling short, and sometimes had the wrong sign.", "Doping only moves the Fermi level in the static crystal's bands, which is crude at 10²¹ per cm³. Phonon drag and polarons are left out, and whether the crystal can be so doped or so heated isn't calculated."], "caution": "Some of these results are doubtful; see the notes after them.", "values": {"net_doping_per_cm3": [1e+18, 1e+19, 1e+20, 1e+21], "seebeck_coefficient_microvolt_per_K": {"300 K": [-612, -415, -225, -95], "600 K": [-724, -526, -331, -160], "900 K": [-291, -573, -386, -198]}, "seebeck_coefficient_with_scattering_by_density_of_states_microvolt_per_K": {"300 K": [-551, -353, -164, -26], "600 K": [-642, -445, -250, -92], "900 K": [60, -490, -317, -147]}, "seebeck_coefficient_by_axis_microvolt_per_K": {"best conducting": {"300 K": [-611, -413, -224, -96], "600 K": [-721, -524, -329, -153], "900 K": [-172, -562, -377, -187]}, "second": {"300 K": [-603, -405, -215, -87], "600 K": [-714, -516, -322, -154], "900 K": [-326, -568, -380, -194]}, "third": {"300 K": [-630, -432, -240, -102], "600 K": [-741, -544, -348, -174], "900 K": [-447, -594, -405, -216]}}, "conductivity_over_relaxation_time_1e18_per_ohm_m_s": {"300 K": [0.021, 0.21, 2.1, 19], "600 K": [0.019, 0.19, 1.9, 18], "900 K": [0.03, 0.18, 1.7, 16]}, "conductivity_over_relaxation_time_by_axis_1e18_per_ohm_m_s": {"best conducting": {"300 K": [0.025, 0.25, 2.6, 24], "600 K": [0.023, 0.23, 2.3, 21], "900 K": [0.039, 0.21, 2.0, 19]}, "second": {"300 K": [0.023, 0.23, 2.3, 19], "600 K": [0.02, 0.2, 1.9, 17], "900 K": [0.028, 0.17, 1.7, 16]}, "third": {"300 K": [0.014, 0.14, 1.5, 16], "600 K": [0.015, 0.15, 1.5, 15], "900 K": [0.023, 0.15, 1.5, 15]}}, "undoped_seebeck_coefficient_microvolt_per_K": {"600 K": 463, "900 K": 291}, "undoped_seebeck_coefficient_with_scattering_by_density_of_states_microvolt_per_K": {"600 K": 727, "900 K": 468}, "undoped_seebeck_coefficient_by_axis_microvolt_per_K": {"best conducting": {"600 K": 598, "900 K": 401}, "second": {"600 K": 409, "900 K": 249}, "third": {"600 K": 185, "900 K": 91}}, "undoped_conductivity_over_relaxation_time_1e18_per_ohm_m_s": {"600 K": 0.00055, "900 K": 0.03}, "undoped_conductivity_over_relaxation_time_by_axis_1e18_per_ohm_m_s": {"best conducting": {"600 K": 0.00083, "900 K": 0.045}, "second": {"600 K": 0.00051, "900 K": 0.027}, "third": {"600 K": 0.0003, "900 K": 0.019}}, "undoped_carriers_of_each_sign_per_cm3": {"600 K": 7600000000000000.0, "900 K": 5e+17}, "fermi_level_above_the_conduction_band_bottom_eV": {"300 K": [-0.12, -0.06, 0.01, 0.13], "600 K": [-0.3, -0.18, -0.05, 0.1], "900 K": [-0.49, -0.33, -0.14, 0.06]}, "conductivity_mass_in_electron_masses": {"300 K": [1.3, 1.3, 1.3, 1.4], "600 K": [1.4, 1.4, 1.5, 1.6], "900 K": [1.6, 1.6, 1.6, 1.7]}, "seebeck_mass_in_electron_masses": {"300 K": [2.5, 2.5, 2.6, 3.4], "600 K": [3.0, 3.0, 3.0, 3.3], "900 K": [3.1, 3.1, 3.1, 3.1]}, "highest_power_factor_over_relaxation_time_1e10_W_per_m_K2_s": {"300 K": 18, "600 K": 45, "900 K": 64}, "doping_at_that_power_factor_per_cm3": {"300 K": 1e+21, "600 K": 1e+21, "900 K": 1e+21}, "seebeck_coefficient_at_that_power_factor_microvolt_per_K": {"300 K": -95, "600 K": -160, "900 K": -198}, "with_a_coefficient_of_at_least_100_microvolt_per_K": {"highest_power_factor_over_relaxation_time_1e10_W_per_m_K2_s": {"300 K": 17}, "doping_at_that_power_factor_per_cm3": {"300 K": 9e+20}, "seebeck_coefficient_at_that_power_factor_microvolt_per_K": {"300 K": -100}}, "gap_of_these_bands_eV": 1.03}, "structure": {"cell": {"a": 6.246, "b": 6.19, "c": 6.265, "beta": 112.44}, "sites": [["Ir", "4e", 0.2058, 0.0168, 0.2018], ["Sb", "4e", 0.3434, 0.623, 0.1372], ["P", "4e", 0.1487, 0.136, 0.8254]], "relaxed_in": "r²SCAN", "starting_structure": "a calculated one from the Alexandria database"}, "ground_state": {"method": "r²SCAN", "program": "dft", "energy_above_hull_meV_per_atom": 0, "magnetic_order": "none"}, "notes_on_the_results": {"notes": ["The undoped crystal's own electrons and holes change the coefficient by 10 μV/K or more up to 10¹⁸ per cm³ at 900 K, and the second set's often at heavier doping and lower temperature too. Those values hang on the gap, and on giving electrons and holes the same relaxation time. r²SCAN usually makes a gap too narrow. HSE06 gives these bands a gap of 1.39 eV.", "The bands have a gap of 1.03 eV, against a gap of 1.09 eV without spin–orbit coupling.", "Within 0.3 eV of their bottom, the conduction bands have minima at Γ (one valley), at the zone-boundary point k = (0.5, 0.5, −0.5) (one valley, 0.01 eV higher), at a point near k = (0.58, 0.5, −0.35) (2 valleys, 0.16 eV higher) and at a point near k = (0.28, 0.5, 0.19) (2 valleys, 0.26 eV higher). Here k is in the reciprocal axes of the conventional cell. Valleys with a barrier of under 15 meV between them count as one.", "The undoped values hang on the gap, and the coefficient above all on the assumption that electrons and holes have the same relaxation time. At 600 K they hold only for a perfect crystal, since a real one's defects can outnumber so few carriers. At 600 K the coefficient can be tens of μV/K off, since the sums count no state over 18 kT from the Fermi level. At 300 K the gap is too wide for the sums to give them.", "The highest power factor is sought among the dopings of 10¹⁷ to 10²¹ per cm³ that give the coefficient the carriers' own sign, and leave the Fermi level within 0.5 eV of the gap. At 300, 600 and 900 K it is still rising at one of those limits. At 300 K its coefficient is under 100 μV/K in size, so the carriers' own conduction of heat would leave a poor thermoelectric.", "The remaining notes are on the crystal's structure and ground state.", "Without spin–orbit coupling, a narrow gap in r²SCAN of a compound of Sb, Te, Hg or Tl can be too wide as well as too narrow."]}, "run_times": {"this_property": ["r²SCAN+SOC single point with band energies, 4 runs (12 atoms, 48 k-points): from 22 s (bands at 60 k-points) to 72 s (bands at 255 k-points) on 16 vCPUs (AMD EPYC), summing to 3.0 min.", "BoltzTraP2, band interpolation and Boltzmann transport (12 atoms, 10 bands, 556 irreducible k-points): 7 s on 4 vCPUs (Intel Xeon).", "BoltzTraP2, band interpolation and search for valleys (12 atoms, 10 bands, 556 irreducible k-points): 4 s on 4 vCPUs (Intel Xeon).", "Together these used 48 vCPU-minutes."]}}